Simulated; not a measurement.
{"formula": "Bi3InSe6", "space_group": "Cmc2_1", "property": "refractive index and optical absorption", "method": {"name": "r²SCAN with spin–orbit coupling, by independent particles, with the shift that would give HSE06's gap without the coupling, and without excitons, local fields or phonons", "program": "dft", "known_error": "In our tests it missed 15 measured gaps of compounds of Tl, Pb or Bi by 0.4 eV on average, mostly too low, and eight refractive indices were 4% too high."}, "notes": ["Each transition is smeared by 0.1 eV, which limits how well an onset is placed.", "The remaining notes are on the crystal's structure and ground state.", "Without spin–orbit coupling, the gap in r²SCAN+rVV10 of a compound of Pb, Bi or Po can be far wider than the real one, as it is in PbTe and Bi₂Te₃.", "With spin–orbit coupling a gap in r²SCAN+rVV10 is usually too narrow, so it needn't be nearer the real one than the gap without."], "caution": "The crystal's structure or ground state is in some doubt; see the notes after the results.", "structure": {"cell": {"a": 11.509, "b": 14.255, "c": 6.956}, "sites": [["Bi", "4a", 0, 0.0972, 0], ["Bi", "8b", 0.1865, 0.3999, 0.098], ["In", "4a", 0, 0.3011, 0.6267], ["Se", "4a", 0, 0.2769, 0.2638], ["Se", "4a", 0, 0.4642, 0.793], ["Se", "8b", 0.1627, 0.0338, 0.2977], ["Se", "8b", 0.1721, 0.2281, 0.8206]], "relaxed_in": "r²SCAN+rVV10", "starting_structure": "a calculated one from the Alexandria database"}, "values": {"refractive_index_at_long_wavelengths": 4.1, "electronic_permittivity": 16.8, "refractive_index_at_589_nm": 4.29, "refractive_index_at_589_nm_by_polarisation": {"along a": 4.32, "along b": 4.19, "along c": 4.38}, "birefringence_at_long_wavelengths": 0.276, "birefringence_at_589_nm": 0.192, "abbe_number": null, "onset_of_direct_absorption_at_1_per_μm_eV": 1.12, "onset_above_band_gap_eV": 0.06, "onset_of_direct_absorption_at_10_per_μm_eV": 1.25, "direct_absorption_at_589_nm_per_μm": 50, "efficiency_of_an_ideal_solar_cell_0.5_μm_thick_by_direct_absorption_percent": 30.8}, "ground_state": {"method": "r²SCAN+rVV10", "program": "dft", "energy_above_hull_meV_per_atom": 68, "magnetic_order": "none"}, "notes_on_the_results": {"notes": ["Every transition is moved up by 0.23 eV, which without the coupling would make the least direct gap 1.57 eV, as in HSE06. The coupling narrows r²SCAN's least direct gap by 0.46 eV, to 0.89 eV, which the shift makes 1.12 eV. It narrows r²SCAN's band gap by 0.47 eV, and the same change turns the 1.52 eV in HSE06 into 1.06 eV.", "The polarisations' onsets lie close together: their spread, from where one reaches 1 per μm to where all do, is 0.02 eV.", "Up to 8 eV, the mean ε₂, smoothed by 0.1 eV, has a peak of 20 at 2.0 eV.", "Light of 589 nm lies above the direct gap, so the index there is the real part of a complex one, which we haven't tested and which can change fast with the wavelength. The mean index doesn't rise from 656 nm to 486, where it is 4.78 and 3.64, so it has no Abbe number.", "Sunlight (AM1.5G) offers 45.4 mA/cm² above the band gap of 1.06 eV, of which a film 500 nm thick on a mirror, with no reflection at its front, absorbs 43.7 by direct transitions. With only the radiative loss of a perfect absorber with that gap, a film's efficiency would be 30.8%.", "Without the coupling, by the same functional and shift, absorption would reach 1 per μm at 1.58 eV, which is 0.06 eV above its band gap of 1.52 eV; the spread between polarisations would be 0.16 eV; at 589 nm the absorption would be 29 per μm and the index 5.06; a film's efficiency would be 29.1%.", "The remaining notes are on the crystal's structure and ground state.", "Another structure of this formula, one from the Materials Project in space group R3m, lies 64 meV per atom below the crystal.", "The ground state's band edges weren't searched for again with spin–orbit coupling, so its gap with that may be too wide."]}, "run_times": {"this_property": ["r²SCAN single point, 2 runs (20 atoms): 14 s (16 k-points) and 53 s (64 k-points) on 4 vCPUs (AMD EPYC).", "r²SCAN single point with band energies, 3 runs (20 atoms, 16 k-points): from 22 s (bands at 46 k-points) to 37 s (bands at 55 k-points) on 16 vCPUs (AMD EPYC), summing to 84 s.", "r²SCAN single point with band energies, 2 runs (20 atoms, 16 k-points): 35 s (bands at 14 k-points) and 36 s (bands at 12 k-points) on 4 vCPUs (AMD EPYC).", "HSE06 single point with band energies (20 atoms, 36 k-points, bands at 8 k-points): 74 s on 32 vCPUs (AMD EPYC).", "r²SCAN+SOC single point with band energies (20 atoms, 16 k-points, with a search for the band edges over many further k-points): 41 s on 16 vCPUs (AMD EPYC).", "r²SCAN+SOC single point with independent-particle optics (20 atoms, 54 k-points, 432-point k-mesh for the optics, 510 bands): 13 min on 16 vCPUs (AMD EPYC).", "r²SCAN single point with independent-particle optics (20 atoms, 54 k-points, 432-point k-mesh for the optics, 255 bands): 2.1 min on 16 vCPUs (AMD EPYC).", "r²SCAN single point with independent-particle optics (20 atoms, 32 k-points, 16-point k-mesh for the optics, 255 bands, k·p interpolation between the k-points): 3.1 min on 4 vCPUs (AMD EPYC).", "Together these used 5.5 vCPU-hours."]}}